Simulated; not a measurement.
{"formula": "Sr2Ir3AuGa4", "space_group": "P-4m2", "property": "Mössbauer parameters", "of": {"nucleus": "197Au"}, "method": {"name": "r²SCAN", "program": "dft", "known_error": "Those of linear gold(I) were 11 to 38% too small, and those of square-planar gold(III) up to 1.9 mm/s off, most of all where the measured one is near zero."}, "notes": ["Spin–orbit coupling is left out, which can move the gradients at and beside Ir and Au. In our tests it moved some heavy elements' by next to nothing, and Bi's in Bi₂Se₃ by over half.", "The line was fitted to shifts from −1.47 to +2.45 mm/s, so one outside that range may be further off."], "values": {"sites": {"Au": {"isomer_shift_mm_per_s": null, "quadrupole_splitting_mm_per_s": 2.66, "Vzz_1e21_V_per_m2": 25.1, "asymmetry": 0, "Vzz_axis": "along c"}}}, "structure": {"cell": {"a": 4.312, "c": 10.447}, "sites": [["Sr", "2g", 0, 0.5, 0.2525], ["Ir", "1a", 0, 0, 0], ["Ir", "2g", 0, 0.5, 0.6267], ["Au", "1b", 0.5, 0.5, 0], ["Ga", "1c", 0.5, 0.5, 0.5], ["Ga", "1d", 0, 0, 0.5], ["Ga", "2g", 0, 0.5, 0.8664]], "relaxed_in": "r²SCAN", "starting_structure": "a calculated one from the Alexandria database"}, "ground_state": {"method": "r²SCAN", "program": "dft", "energy_above_hull_meV_per_atom": 70, "magnetic_order": "none"}, "notes_on_the_results": {"notes": ["The parameters are for atoms at rest. Velocities are for the γ ray of 77.3 keV. The splitting has the sign of eQVzz, for the ground level's tabulated quadrupole moment Q of +547 mb (Stone, IAEA, INDC(NDS)-0833, 2021).", "At Au the isomer shift comes out as +2.80 mm/s.", "By Löwdin's projections in the DFT code, Au's d orbitals hold 9.55 electrons, and dxy + dx²−y² − (dxz + dyz)/2 − dz² is −0.03, with z along the axis of Vzz. These counts move charge from anions to cations, so they compare only between sites with like neighbours, and to about 0.03 electron. A positive imbalance makes Vzz more positive, but uneven p orbitals, which aren't counted, often outweigh it.", "The isomer shift is against a source in Pt, from the density at the nucleus by a straight line that is fitted to the measured shifts of 12 sites. It misses those by nearly a fifth of their range, so the shift isn't given as a value."]}, "run_times": {"this_property": ["r²SCAN single point with electric field gradients (10 atoms, 2,000 k-points): 1.7 min on 4 vCPUs (Intel Xeon).", "r²SCAN single point with electric field gradients on a coarser k-mesh as a check (10 atoms, 968 k-points): 45 s on 4 vCPUs (Intel Xeon).", "r²SCAN single point (10 atoms, 432 k-points): 49 s on 4 vCPUs (AMD EPYC).", "Together these used 13 vCPU-minutes."]}}